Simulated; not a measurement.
{"subject": "Segregation of Al in place of Co to the coincidence interface of B20 CoSi(001) with O-terminated α-quartz SiO2(0001)", "series": ["Guests in place of Co at the coincidence interface of B20 CoSi(001) with O-terminated α-quartz SiO2(0001), in which the guest changes", "Al in place of Co at the interfaces of CoSi (B20), in which the other material or the faces that meet changes"], "method": "Plane-wave PAW r²SCAN, at a cutoff of 540 eV, with no spin–orbit coupling, zero-point energy or entropy. The periodic cell has 281 sites and one guest for every 1.54 nm² of the interface, 8.8 Å from its images. Its size is fixed, and its second interface, whose atoms are held, is 11.4 Å away across the CoSi. The learned potential PET-MAD proposed forms at the interface from 94 starts. r²SCAN relaxed 8 of those forms, mostly the likeliest to be lowest. The perfect crystal, in a cell of 128 sites, was searched likewise. Throughout, the perfect crystal included, the guest replaces one Co atom. It may prefer another sort of site, which isn't compared here. A guest beside a vacancy wasn't tried, and a large one may lie lower there. Nor was it tried on the sites of the SiO2 or inside that, where it may lie lower. Relaxations ran to 0.015 eV/Å, looser than the program's default, on 3 k-points with a Gaussian smearing of 0.25 eV. Each energy is a single point on 18 k-points, at a smearing of 0.15 eV, with a search for lower electronic states, extrapolated to no smearing. In those the program solves a few k-points and interpolates to the rest, which isn't its default, and the search's trials take a coarser mesh. The other cells' meshes are about as dense. The other methods are such single points on r²SCAN's lowest structures, scaled to their own volume of CoSi: PBEsol (510 eV, lengths × 1.0007) and RPBE (510 eV, lengths × 1.0174). Neighbours are an element's atoms up to 1.25 times as far as its nearest. A segregation energy is a form's energy less that of the guest's lowest form in the perfect crystal, so a negative one means that the interface binds it. The perfect crystal's lowest form was also relaxed in r²SCAN in a cell of 432 sites. That changes its lowest energy by -0.26 eV in r²SCAN, and the segregation energies count from there. PBEsol and RPBE take r²SCAN's change. Whether the guest would dissolve or precipitate isn't tested.", "known_errors": "In our tests on 6 cases at interfaces, twice the area moved the lowest segregation energy by 0.04 eV on average (8% of the mean size, and at most 0.11 eV), and the change in the work of separation by 0.07 eV on average (8% of the mean size, and at most 0.18 eV). Harder searches on other potentials found a form over 0.05 eV lower, in the bulk or at the interface, in none of 20 random cases, and on the faces in 4 of 20. None of those tests had a compound wire or SiO2. ", "lab_check": "Too few measurements could be compared to pass or fail our segregation energies at interfaces. Against the only one, a loosely measured enthalpy at Al's interface with Al₂O₃, r²SCAN bound the guest too weakly, by 57% of the measured size.", "clean_interface": {"method": "r²SCAN", "surface_cells_of_wire_and_partner": [8, 7], "angle_between_their_shortest_lattice_vectors_deg": 0.0, "wire_strain_percent": 0, "partner_principal_strains_percent": [2.9, 1.8], "wire_thickness_A": 11.4, "partner_thickness_A": 11.0, "wire_atoms_in_a_full_layer": 32, "wire_atoms_added_at_the_interface": 2, "wires_outer_layers": [{"atoms": 34, "spacing_from_the_partners_first_layer_A": 1.99}], "pairs_across_the_interface": {"Co-O": {"shortest_A": 1.89, "within_2.3_A": {"pairs_per_nm2": 2.6, "mean_A": 2.13}}, "Co-Si": {"shortest_A": 3.05}, "Si-O": {"shortest_A": 1.63, "within_2.12_A": {"pairs_per_nm2": 9.1, "mean_A": 1.69}}, "Si-Si": {"shortest_A": 2.9}}, "work_of_separation_J_m2": 4.88, "parted_face": "The faces keep the interface's own arrangement or number of atoms, so they aren't both perfect.", "work_of_adhesion_against_a_perfect_face_J_m2": 4.32, "work_of_parting_one_layer_within_the_wire_J_m2": 3.19, "bonds_that_the_partners_bare_face_formed_A": {"O-O": [1.45, 1.45, 1.46, 1.61]}, "partner": "Every layer of it has distorted, by 0.24 to 0.76 Å.", "doubts": ["Some of these results are doubtful; see the notes after them."], "found_by": "learned potentials' searches over translations and the number of the wire's formula units, with the lowest forms relaxed in r²SCAN. The orientation and termination were chosen, and the interface was kept sharp.", "antisites": "The clean interface already has Si on a site of the crystal's Co (0.2 Å from the plane) and Co on a site of the crystal's Si (1.7 Å from the plane). Sites here are named by their atoms in the clean cell. So a guest or vacancy in such an atom's place is really on the other sublattice, and its binding includes that antisite's removal, while the other element in its place restores the crystal's order.", "notes_on_the_results": {"doubts": ["It has an electronic state 2.21 eV a cell below the one in which it was relaxed."]}}, "doubts": ["Some of these results are doubtful; see the notes after them."], "in_the_perfect_crystal": [{"form": "in place of Co", "r²SCAN": {"site_without_the_guest": {"neighbours": "7 Si at a mean 2.35 Å and 6 Co at a mean 2.70 Å", "Voronoi_volume_A3": 10.5}, "guest_to_neighbours_A": {"Si": [2.44, 2.48, 2.48, 2.48, 2.54, 2.55, 2.55], "Co": [2.55, 2.55, 2.55, 2.64, 2.64, 2.64]}, "guest_Voronoi_volume_A3": 11.4, "largest_move_of_the_host_A": 0.18, "guest_Bader_charge_e": 2.26}}], "at_the_interface": [{"form": "in place of Co, 1.7 Å from the plane", "such_places_per_nm2": 0.65, "r²SCAN": {"site_without_the_guest": {"neighbours": "6 Si at a mean 2.53 Å, 5 Co at a mean 2.45 Å and 2 O at a mean 3.18 Å", "Voronoi_volume_A3": 11.5}, "guest_to_neighbours_A": {"Co": [2.3, 2.3, 2.4, 2.46, 2.51], "Si": [2.63, 2.63, 2.71, 2.72, 2.76, 2.77], "O": [2.93, 3.45]}, "guest_Voronoi_volume_A3": 12.8, "largest_move_of_the_host_A": 0.37, "guest_Bader_charge_e": 2.02, "segregation_energy_eV": -2.18}}, {"form": "in place of Co, 1.3 Å from the plane", "such_places_per_nm2": 0.65, "r²SCAN": {"site_without_the_guest": {"neighbours": "1 O at a mean 2.20 Å, 4 Si at a mean 2.36 Å and 6 Co at a mean 2.77 Å", "Voronoi_volume_A3": 12.3}, "guest_off_that_site_A": 0.35, "guest_to_neighbours_A": {"O": [1.99], "Si": [2.47, 2.49, 2.79, 2.93], "Co": [2.49, 2.58, 2.67, 2.7, 2.83, 2.94]}, "guest_Voronoi_volume_A3": 13.7, "largest_move_of_the_host_A": 0.75, "guest_Bader_charge_e": 2.02, "segregation_energy_eV": -2.16}}, {"form": "in place of Co, 1.1 Å from the plane (the roomiest site)", "such_places_per_nm2": 0.65, "r²SCAN": {"site_without_the_guest": {"neighbours": "1 O at a mean 2.23 Å, 4 Si at a mean 2.35 Å and 4 Co at a mean 2.75 Å", "Voronoi_volume_A3": 13.8}, "guest_to_neighbours_A": {"O": [1.96], "Co": [2.49, 2.64, 2.65, 2.66], "Si": [2.51, 2.59, 2.73, 2.79, 2.92]}, "guest_Voronoi_volume_A3": 15.0, "largest_move_of_the_host_A": 0.73, "guest_Bader_charge_e": 2.05, "segregation_energy_eV": -2.11}}, {"form": "in place of Co, 0.5 Å from the plane, towards the SiO2", "such_places_per_nm2": 0.65, "note": "The boundary slid or rebuilt around the guest, so this energy belongs to the cell's coverage and not to a lone atom.", "r²SCAN": {"site_without_the_guest": {"neighbours": "5 Si at a mean 2.37 Å and 3 Co at a mean 2.47 Å", "Voronoi_volume_A3": 13.2}, "guest_off_that_site_A": 6.31, "guest_to_neighbours_A": {"O": [1.76, 1.81, 2.11]}, "guest_Voronoi_volume_A3": 11.4, "largest_move_of_the_host_A": 0.95, "guest_Bader_charge_e": 2.38, "segregation_energy_eV": -2.1}}, {"form": "off its site, on the plane, with one Co site left empty 1.9 Å away", "such_places_per_nm2": 0.65, "r²SCAN": {"site_without_the_guest": {"neighbours": "5 Si at a mean 2.26 Å and 5 Co at a mean 2.64 Å", "Voronoi_volume_A3": 12.4}, "guest_off_that_site_A": 1.95, "guest_to_neighbours_A": {"O": [1.76], "Co": [2.4, 2.42]}, "guest_Voronoi_volume_A3": 14.7, "largest_move_of_the_host_A": 1.09, "guest_Bader_charge_e": 2.16, "segregation_energy_eV": -1.97}}, {"form": "in place of Co, 1.8 Å from the plane", "such_places_per_nm2": 0.65, "r²SCAN": {"site_without_the_guest": {"neighbours": "4 Si at a mean 2.29 Å and 7 Co at a mean 2.61 Å", "Voronoi_volume_A3": 11.5}, "guest_off_that_site_A": 0.41, "guest_to_neighbours_A": {"Co": [2.4, 2.43, 2.55, 2.58, 2.68, 2.96], "Si": [2.48, 2.57, 2.7, 2.96, 3.01], "O": [3.0, 3.53, 3.75]}, "guest_Voronoi_volume_A3": 14.6, "largest_move_of_the_host_A": 0.95, "guest_Bader_charge_e": 1.87, "segregation_energy_eV": -1.74}}, {"form": "off its site, 1.8 Å from the plane, with one Co site left empty 1.6 Å away", "such_places_per_nm2": 0.65, "r²SCAN": {"site_without_the_guest": {"neighbours": "5 Si at a mean 2.37 Å and 3 Co at a mean 2.47 Å", "Voronoi_volume_A3": 13.2}, "guest_off_that_site_A": 1.64, "guest_to_neighbours_A": {"Co": [2.21, 2.21, 2.46, 2.55, 2.58], "Si": [2.53, 2.55, 2.57, 2.59, 3.01]}, "guest_Voronoi_volume_A3": 14.0, "largest_move_of_the_host_A": 0.66, "guest_Bader_charge_e": 2.11, "segregation_energy_eV": -1.54}}, {"form": "in place of Co, 1.9 Å from the plane (the tightest site)", "such_places_per_nm2": 0.65, "r²SCAN": {"site_without_the_guest": {"neighbours": "7 Si at a mean 2.34 Å, 5 Co at a mean 2.67 Å and 2 O at a mean 3.33 Å", "Voronoi_volume_A3": 10.4}, "guest_to_neighbours_A": {"Si": [2.36, 2.42, 2.43, 2.59, 2.59, 2.6, 2.6], "Co": [2.38, 2.42, 2.6, 2.6, 2.69], "O": [3.1]}, "guest_Voronoi_volume_A3": 11.4, "largest_move_of_the_host_A": 0.49, "guest_Bader_charge_e": 2.19, "segregation_energy_eV": 0.4}}], "lowest_form": {"segregation_energy_eV": {"r²SCAN": -2.18, "PBEsol": -2.7, "RPBE": -2.21}, "agreement": "The methods agree on the sign. In r²SCAN, PBEsol and RPBE the interface binds the guest. They span 0.52 eV, or 19% of the largest."}, "cohesion": {"method": "The cell is parted between its two materials by 13 Å of vacuum, with a dipole correction, and relaxed. The change in the work of separation is the guest's energy on the faces less that in its lowest form at the interface (Rice and Wang's measure), so a positive one strengthens it and a negative one embrittles it. This is ideal brittle parting, with no plasticity, and it matters only as far as the guest gathers there. r²SCAN relaxed 6 of the potential's forms on the faces. The two materials stay joined at the cell's second interface.", "lab_check": "This sort missed its lab check, of the sign of a guest's effect on adhesion. With the guest in the lowest form that counted on either face, r²SCAN (in some cases r²SCAN+rVV10) had the right sign in 12 of 13 cases where it lowers a measured adhesion, and in 6 of 11 where it raises one (3 of 11 before we found values on oxides' faces unsound, and stopped counting them). With the guest kept on the wire's face those were 9 of 13 and 9 of 11. Most of the measurements are loose, and a bare face can be far more reactive than a real one.", "doubts": ["The bare oxygen-rich face is far more reactive than a real one, and the lowest way of pairing its oxygens wasn't searched for.", "Some of these results are doubtful; see the notes after them."], "with_the_guest_on_the_face_of_the_wire": {"form": "in place of Co, 0.8 Å beneath the outermost plane of the face of CoSi, though open to the vacuum", "r²SCAN": {"site_without_the_guest": {"neighbours": "6 Si at a mean 2.34 Å and 6 Co at a mean 2.60 Å", "Voronoi_volume_A3": 10.5}, "guest_off_that_site_A": 1.45, "guest_to_neighbours_A": {"Co": [2.37, 2.44, 2.52], "Si": [2.38, 2.53, 2.68]}, "largest_move_of_the_host_A": 2.13, "guest_Bader_charge_e": 1.87, "change_in_work_function_eV": -0.21}}, "with_the_guest_on_the_face_of_the_other_material": "No value is given. That parting may be the easier one.", "notes_on_the_results": {"doubts": ["A form that counts on the faces moves three or more of the host's atoms by over 0.6 Å in this narrow cell, so its energy may depend on the coverage. ", "In r²SCAN, PBEsol and RPBE, on the faces, the cell without the guest is magnetic, and the guest can change its moments.", "The clean CoSi parts more easily within itself, so this isn't where the joint would break, and its own atoms may also gain by staying on the other face.", "So its faces are metastable, and the value of a guest that disturbs them is unsure by up to about 1.7 eV."]}}, "structure": {"about": "The lowest form at the interface, relaxed in r²SCAN, in Å, from the guest outwards. The interface is normal to z.", "cell": [[8.764, 0.0, 0.0], [-4.382, 17.529, 0.0], [0.449, 0.479, 22.386]], "atoms": "Al 0.00 0.00 0.00; Co 2.19 -0.17 0.68; Co -1.42 1.28 -1.28; Co 0.83 -2.25 -0.02; Co 1.08 2.21 0.17; Co -0.07 -0.95 -2.32; Si 0.78 1.34 -2.12; Si 0.97 -1.17 2.14; Si -1.93 1.62 1.00; Si 2.13 -0.91 -1.43; Si -2.19 -0.86 -1.45; Si -1.38 -2.32 0.63; O -0.56 -0.95 2.71; O -2.09 1.06 2.53; Co 3.03 1.24 -1.40; Co -1.35 -3.15 -1.49; Si 3.18 1.73 1.21; Si -1.42 0.07 3.63; Si 0.81 -3.07 -2.25; Si 3.16 -2.19 0.77; Co -1.38 3.81 0.55; Co -3.48 -2.16 -0.21; Co 2.09 0.02 -3.56; Si 0.76 3.60 1.87; Co -0.07 3.46 -2.28; Co -2.27 0.01 -3.58; O 1.60 -1.72 3.55; Co -3.66 2.24 -0.11; Si 2.08 3.50 -1.47; Si -2.22 3.46 -1.52; Si 4.39 -0.07 0.06; Si -1.39 2.14 -3.60; Si -0.05 -4.42 0.02; Si -0.03 -0.06 -4.44; Si -3.61 1.32 -2.22; Si -1.40 -2.23 -3.67; Co 3.02 -3.13 -1.34; O -0.72 3.75 2.65; O -0.47 0.95 4.58; O 3.53 1.76 2.83; Co 0.85 4.84 0.03; Co -2.23 -4.33 0.71; Co 4.26 -0.94 -2.32; O 3.16 -3.22 2.17; Co 3.15 3.89 0.43; Co 0.86 2.18 -4.48; Co 2.10 -4.53 0.81; Co 0.84 -2.18 -4.54; O 1.71 3.63 3.21; Si 2.99 2.15 -3.59; O -2.42 -0.83 4.49; Si 2.98 -2.25 -3.65; Si -3.59 -3.09 -2.30; Si 2.80 -2.78 3.71; Si 2.77 2.64 3.94; O 2.04 1.64 4.98; O -2.55 -4.50 2.59; Si -3.51 4.59 0.31; Co -0.04 -5.31 -2.34; Si 0.71 1.07 5.67; Si 2.17 -5.27 -1.48; Si -2.19 -5.25 -1.50; Co -1.33 5.66 -1.31; Co -1.32 1.25 -5.75; Co 2.12 4.41 -3.56; Co 2.12 -4.38 -3.61; O -0.37 -4.37 4.22; Co -2.27 4.39 -3.57; Co -3.54 2.19 -4.48; Co -4.49 3.49 -2.26; Co -2.26 -4.39 -3.65; Co -3.54 -2.19 -4.53; Si 0.82 5.73 -2.12; Si -0.01 4.35 -4.38; Si -4.40 -0.05 -4.43; Si -1.36 4.85 3.69; Si 4.42 -4.42 -0.09; Si 2.17 -0.87 -5.84; Si -0.01 -4.44 -4.48; O 4.06 -2.06 4.38; Si -2.23 -0.87 -5.90; O 1.07 -0.37 6.28; O 2.23 -3.98 4.62; Si 1.03 -6.11 2.01; Si -1.54 -5.26 3.53; Si -1.68 6.26 1.07; O -2.39 4.04 4.61; Co 3.05 1.27 -5.73; Si -3.53 -1.59 5.37; Co 0.84 -6.59 -0.14; Si -1.37 -6.52 0.77; Co -1.31 -3.11 -5.80; O -0.65 -6.29 2.48; Si 0.79 1.34 -6.63; Co -0.09 -0.94 -6.76; Si 0.78 -4.21 5.34; O -1.97 6.00 2.72; Si 2.32 6.46 0.77; O 0.41 -2.94 6.28; Si -3.58 5.72 -2.20; O -3.28 1.93 6.02; Si -2.22 3.52 -5.78; Si 2.18 3.52 -5.80; O 0.21 2.09 6.81; Co 0.15 7.22 0.18; O -0.26 5.56 4.61; Co 4.32 -5.32 -2.36; Si 3.15 -6.51 0.50; Co 3.07 -3.11 -5.78; Si 0.63 -1.63 7.19; O -2.98 -2.91 6.13; Si 0.83 -3.04 -6.72; Si -3.57 3.45 5.53; Co -0.07 3.50 -6.58; Si -1.41 6.52 -3.58; Si -4.40 4.35 -4.41; Co -3.54 6.77 -0.19; O 1.67 -6.66 3.39; Si -3.60 1.29 -6.66; O -4.08 -0.55 6.48; Si 4.37 -4.45 -4.49; O -4.94 3.55 4.70; Si -1.37 -6.61 -3.68; Co -1.29 -7.44 -1.49; Si 0.82 -7.48 -2.29; Co 4.31 -0.88 -6.64; O 1.27 4.51 6.45; Co 0.88 6.60 -4.49; Co 0.87 -6.57 -4.55; O -2.23 -6.23 4.61; O -0.75 -1.25 7.94; Si -3.75 0.88 7.17; Co -1.29 5.66 -5.72; Si 3.00 -6.63 -3.67; Co 2.04 -0.01 -7.90; Si 2.18 -5.24 -5.88; Co -0.02 7.83 -2.37; Si -3.60 -3.07 -6.68; Co -5.72 5.72 -1.32; Si -2.20 -5.25 -5.90; Si 0.92 5.86 5.66; Co 3.07 -7.50 -1.47; Si 2.16 7.85 -1.46; Si -2.08 7.90 -1.39; O 2.27 6.32 4.90; Si 0.64 3.48 7.53; Co -2.15 0.07 -8.07; O 0.90 -5.55 6.20; Co 5.28 -6.53 -0.19; Si -1.36 2.24 -7.99; Si -1.36 -2.24 -8.11; Co -0.06 -5.29 -6.70; Si 2.60 7.32 3.68; O -2.54 0.70 8.24; O 1.80 -1.91 8.26; Si 0.44 8.46 1.99; Co -4.48 3.48 -6.63; Co -3.51 6.60 -4.51; Si 0.83 5.72 -6.62; O 3.66 1.37 7.89; Si 3.02 -2.16 -8.08; Si 3.02 2.10 -8.10; O -3.77 4.34 6.86; O 1.24 8.18 3.41; Si -0.06 0.24 -9.02; O -5.84 6.49 2.32; Co 2.18 -8.74 0.77; Co 0.84 2.32 -8.70; Si 2.78 -7.71 3.92; Si -1.48 -0.27 8.99; O -0.68 4.15 8.15; O 3.95 -6.93 4.69; Co -2.24 4.39 -7.84; Co 2.17 4.40 -7.87; Co -4.47 7.85 -2.34; Co 2.22 -4.30 -7.99; O 1.78 3.15 8.62; Co 0.89 -2.21 -9.05; Co -2.26 -4.37 -7.99; Si 5.22 -7.48 -2.24; Si -5.76 6.52 -3.60; O 3.39 -8.41 2.56; O 3.90 -3.48 7.90; Si -3.58 5.73 -6.65; Co -1.28 -7.50 -5.79; Co 4.31 -5.30 -6.72; Co 5.26 -6.59 -4.58; Co -3.50 -2.01 -8.71; Co -3.52 2.33 -8.63; O -2.33 -4.17 8.34; O 0.42 7.04 6.65; Co 2.15 -8.78 -3.60; Co -2.26 -8.75 -3.64; Si 5.28 -4.00 7.23; Si 2.94 2.14 9.12; O -0.39 0.63 9.79; O 4.97 -5.43 6.55; Si 2.97 -2.74 8.98; Si -0.08 -4.35 -8.85; Si -4.56 8.75 0.10; Co -5.68 5.67 -5.75; O -3.73 6.87 6.04; Si 0.02 -8.81 -4.47; Si 0.54 -6.71 7.26; Si 0.05 4.45 -8.92; Co 3.07 -7.50 -5.81; Si 0.84 -7.41 -6.74; Si 2.20 7.89 -5.87; Si -2.20 7.91 -5.88; Si -3.86 5.88 7.31; Si 5.29 -6.65 5.54; O -2.34 8.69 4.79; O -0.79 -6.31 8.08; Co -0.06 7.89 -6.69; O 0.20 -8.08 6.47; O -2.29 -1.21 10.03; Si -1.37 6.46 -7.99; O 2.20 1.04 10.08; Si -3.59 0.42 -9.74; O 0.33 -0.85 -10.38; O -4.91 8.25 4.16; O 0.05 1.49 -10.40; Si -1.54 5.18 9.06; O -2.57 6.11 8.24; Si -1.35 -6.61 -8.18; Si -1.39 -5.23 9.12; Si -3.81 8.32 5.36; Co 6.28 -8.55 0.42; O 3.87 -1.68 9.81; O -0.19 -4.44 9.84; Si 4.37 -8.81 -4.49; O 1.82 -6.83 8.23; Si 2.99 -6.61 -8.08; Si -4.40 4.46 -8.93; Si 0.81 0.84 10.86; Co 0.85 6.64 -8.66; O 2.34 -3.80 10.01; Co 0.85 -6.41 -8.88; O 0.20 -3.69 -10.39; Si 4.38 -4.19 -9.24; O -2.37 4.24 10.07; Si 0.76 8.44 7.39; Co -4.42 7.89 -6.74; O -3.33 1.86 -10.63; Si 5.17 -7.44 -6.75; O -4.69 2.95 9.90; O -5.28 6.08 8.06; Si -3.70 -1.35 10.81; O -0.15 4.56 -10.57; O -0.52 6.25 9.71; Co -3.52 6.63 -8.82; O 5.68 -8.00 6.33; O -4.47 -0.40 -10.86; Si 1.08 -4.38 10.86; O 4.78 -2.95 -10.42; Si -5.73 6.52 -8.15; O 1.94 8.21 8.47; Si -3.57 3.56 10.87; Co -2.20 -8.75 -7.92; O -2.31 -6.03 10.19; Co 2.20 -8.78 -8.05; Co 5.22 -6.47 -8.88; Si 2.92 -7.63 9.11; O -4.73 4.12 -10.52; O 2.06 6.35 10.29; O 3.82 -8.51 8.10; Si 0.02 -8.63 -8.98; O 0.95 -6.21 -10.76; O 3.89 -6.57 9.88; O 4.32 -5.40 -10.48; Si -0.28 8.42 -9.38; Si 0.55 6.34 10.90; O -0.08 7.23 -10.60; O -3.37 6.52 -10.67; Si -5.85 7.13 9.16; O -4.54 7.87 9.71; Si 5.05 -6.21 10.93; O -2.19 8.96 10.16; O -0.35 -8.74 -10.58; O 4.79 -7.83 -10.27; Si -3.46 8.23 10.86"}, "notes_on_the_results": {"doubts": ["r²SCAN gives CoSi moments here that are probably that functional's error, and which have moved its values at such interfaces by up to about 30%. So the other methods are the better guide.", "In r²SCAN, PBEsol and RPBE, at the interface, the cell without the guest is magnetic, which may be an artefact."]}, "run_times": ["relaxations with the learned potential PET-MAD, which propose the guest's sites, 3 runs (128 to 281 atoms): 68 to 1,833 s each on 16 vCPUs (AMD EPYC).", "r²SCAN relaxation, 3 runs (128 atoms): 100 to 165 s each on 8 vCPUs (AMD EPYC, Intel Xeon).", "r²SCAN single point, with a search for lower electronic states, in the DFT code, 14 runs (128 to 281 atoms): 32 to 675 s each on one H200.", "r²SCAN single point, with a search for lower electronic states, in the DFT code (128 atoms): 464 s on 16 vCPUs (Intel Xeon).", "PBEsol stresses of the perfect crystal, for its lattice, in the DFT code (8 atoms): 11 s on 16 vCPUs (AMD EPYC).", "PBEsol single point, with a search for lower electronic states, in the DFT code (128 atoms): 285 s on 16 vCPUs (AMD EPYC).", "PBEsol single point, with a search for lower electronic states, in the DFT code, 2 runs (128 to 281 atoms): 22 to 103 s each on one H200.", "RPBE stresses of the perfect crystal, for its lattice, in the DFT code (8 atoms): 11 s on 16 vCPUs (AMD EPYC).", "RPBE single point, with a search for lower electronic states, in the DFT code (128 atoms): 286 s on 16 vCPUs (Intel Xeon).", "RPBE single point, with a search for lower electronic states, in the DFT code, 4 runs (128 to 281 atoms): 27 to 124 s each on one H100.", "r²SCAN relaxation, 4 runs (281 atoms): 24 to 123 s each on one H200.", "r²SCAN relaxation, 19 runs (281 atoms): 315 to 7,792 s each on 16 vCPUs (AMD EPYC, Intel Xeon, Intel Xeon 6975P-C).", "r²SCAN relaxation, in which at least one calculation stopped for want of memory: 3,009 s on 16 vCPUs (AMD EPYC).", "r²SCAN relaxation, 14 runs (281 to 432 atoms): 17 to 299 s each on one H100.", "r²SCAN single point, with a search for lower electronic states, in the DFT code, 14 runs (128 to 432 atoms): 38 to 1,377 s each on one H100.", "PBEsol single point, with a search for lower electronic states, in the DFT code, 4 runs (281 atoms): 63 to 124 s each on one H100.", "RPBE single point, with a search for lower electronic states, in the DFT code, 2 runs (281 atoms): 36 to 115 s each on one H200.", "r²SCAN relaxation, 4 runs (281 atoms): 4,799 to 6,864 s each on 32 vCPUs (Intel Xeon)."]}